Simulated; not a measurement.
{"formula": "Ba3GeO4", "space_group": "Pmn2_1", "property": "spin–orbit splittings at the band edges", "method": {"name": "r²SCAN with spin–orbit coupling", "program": "dft", "known_error": "In our tests on 11 semiconductors with no atom heavier than tellurium, r²SCAN's split-off energies were typically 5% under the measured ones (in Carrier and Wei, arXiv:cond-mat/0403409), while its gaps are usually too narrow, and its spin splittings have had only one test against measurement (Sakano et al., arXiv:1205.3005)."}, "notes": ["The bands, and so the gap, were made self-consistent with spin–orbit coupling, with no atom moved.", "Coordinates of k are in the reciprocal axes of the conventional cell.", "The remaining notes are on the crystal's structure and ground state.", "The gap in r²SCAN is typically 20 to 30% too narrow, by our tests."], "values": {"r²SCAN_gap_without_the_coupling_eV": 2.87, "r²SCAN_gap_with_the_coupling_eV": 2.86, "valence_top_at": "zone-boundary point k = (0.5, 0.5, 0.5)", "conduction_bottom_at": "zone-boundary point k = (0.5, 0.5, 0.5)", "valence_spin_splitting_meV": 0, "conduction_spin_splitting_meV": 0, "conduction_spin_splitting_coefficient_α_eV_Å": "under 0.05"}, "structure": {"cell": {"a": 11.171, "b": 5.403, "c": 5.411}, "sites": [["Ba", "2a", 0, 0.2522, 0], ["Ba", "4b", 0.2497, 0.2504, 0.5035], ["Ge", "2a", 0, 0.7278, 0.5251], ["O", "2a", 0, 0.3963, 0.4919], ["O", "2a", 0, 0.7602, 0.8564], ["O", "4b", 0.2301, 0.2546, 0.0121]], "relaxed_in": "r²SCAN", "starting_structure": "a calculated one from the Alexandria database"}, "ground_state": {"method": "r²SCAN", "program": "dft", "energy_above_hull_meV_per_atom": 127, "magnetic_order": "none"}, "notes_on_the_results": {"notes": ["Without the coupling, neither edge is a threefold level that lies clear of the other bands, so no split-off energy is given.", "Spins at the valence edge: the band's two branches lie within 1 meV of each other. At the zone-boundary point k = (0.5, 0.5, 0.5) the level is fourfold, or nearly, so no one linear coefficient describes it. In the directions that were tried, a step of 0.004 Å⁻¹ parts the two levels nearest the gap as an α of up to 0.07 eV Å would, which doesn't count.", "Spins at the conduction edge: the band's two branches lie within 1 meV of each other. Near the zone-boundary point k = (0.5, 0.5, 0.5) they have no splitting that is linear in k, or one with a coefficient under 0.05 eV Å."]}, "run_times": {"this_property": ["r²SCAN+SOC single point with band energies (16 atoms, 36 k-points, with a search for the band edges over many further k-points): 94 s on 16 vCPUs (Intel Xeon)."]}}